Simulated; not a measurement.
{"formula": "Bi2SiO5", "space_group": "Cmc2_1", "property": "Bader charges", "method": {"name": "r²SCAN, with Bader's analysis of the density", "program": "our DFT code", "known_error": "In our tests on over 100 crystals, our DFT code's and VASP's mean charges of an element differed by 0.01 e in the median, and by about 0.3 e at most, in perchlorates, where our DFT code's match a calculation with all the electrons."}, "notes": ["Sites are numbered by element in the order of the structure's list, and are given only where an element's atoms differ by 0.05 e or more.", "A Bader charge is not an oxidation state: in a salt it's usually smaller, and in an alloy it also counts how the atoms share the space.", "Our own script averages the atoms' charges, and gives any maximum of the density on a bond between two like atoms of a non-metal or metalloid to those atoms.", "The values leave out spin–orbit coupling.", "The remaining notes are on the crystal's structure and ground state.", "With spin–orbit coupling a gap in r²SCAN is usually too narrow, so it needn't be nearer the real one than the gap without."], "values": {"mean_charges_e": {"Bi": 2.0, "Si": 3.32, "O": -1.46}, "charges_of_unlike_sites_e": {"O1": -1.71, "O2": -1.56, "O3": -1.24}, "mean_basin_volumes_Å3": {"Bi": 18.4, "Si": 2.9, "O": 14.4}}, "structure": {"cell": {"a": 15.232, "b": 5.491, "c": 5.341}, "sites": [["Bi", "8b", 0.1654, 0.2186, 0], ["Si", "4a", 0, 0.3224, 0.4383], ["O", "4a", 0, 0.4777, 0.7037], ["O", "8b", 0.0909, 0.1742, 0.418], ["O", "8b", 0.2512, 0.4865, 0.2249]], "relaxed_in": "r²SCAN", "starting_structure": "a calculated one from the Materials Project"}, "ground_state": {"method": "r²SCAN", "program": "our DFT code", "energy_above_hull_meV_per_atom": 11, "magnetic_order": "none"}, "notes_on_the_results": {"notes": ["The remaining notes are on the crystal's structure and ground state.", "Without spin–orbit coupling, a wide gap in r²SCAN of an oxide of Bi is typically within about 10% of the measured edge of absorption."]}, "run_times": {"this_property": ["Our DFT code, r²SCAN single point with Bader charges (16 atoms, 200 k-points): 38 s on 4 vCPUs (Intel Xeon)."]}}